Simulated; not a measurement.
{"formula": "Hf2Ir2BiSb", "space_group": "Pm", "property": "Mössbauer parameters", "of": {"nucleus": "193Ir"}, "method": {"name": "r²SCAN", "program": "dft", "known_error": "These runs use's own PAW data, which differ from the ground state's."}, "notes": ["Spin–orbit coupling is left out, which can move the gradients at and beside Hf, Ir, Bi and Sb. In our tests it moved some heavy elements' by next to nothing, and Bi's in Bi₂Se₃ by over half.", "Where the asymmetry is near 1, the signs and Vzz's axis say little.", "The remaining notes are on the crystal's structure and ground state.", "The ground state's band edges weren't searched for again with spin–orbit coupling, so its gap with that may be too wide. The ground state's two gaps alone don't show whether spin–orbit coupling has inverted the bands.", "Without spin–orbit coupling, the gap in r²SCAN of a compound of Pb, Bi or Po can be far wider than the real one, as it is in PbTe and Bi₂Te₃.", "With spin–orbit coupling a gap in r²SCAN is usually too narrow, unless the bands are inverted, so it needn't be nearer the real one than the gap without."], "values": {"sites": {"Ir1": {"isomer_shift_mm_per_s": 0.41, "quadrupole_splitting_mm_per_s": -0.85, "Vzz_1e21_V_per_m2": -4.86, "asymmetry": 0.93, "Vzz_axis": "along b"}, "Ir2": {"isomer_shift_mm_per_s": 0.35, "quadrupole_splitting_mm_per_s": -0.56, "Vzz_1e21_V_per_m2": -3.62, "asymmetry": 0.05, "Vzz_axis": "along c (along its bonds to Hf and Sb)"}, "Ir3": {"isomer_shift_mm_per_s": 0.42, "quadrupole_splitting_mm_per_s": 0.63, "Vzz_1e21_V_per_m2": 4.07, "asymmetry": 0.1, "Vzz_axis": "along c (along its bonds to Bi and Hf)"}, "Ir4": {"isomer_shift_mm_per_s": 0.41, "quadrupole_splitting_mm_per_s": 0.77, "Vzz_1e21_V_per_m2": 4.35, "asymmetry": 1.0}, "Ir5": {"isomer_shift_mm_per_s": 0.44, "quadrupole_splitting_mm_per_s": -0.16, "Vzz_1e21_V_per_m2": -1.03, "asymmetry": 0.15, "Vzz_axis": "along its bonds to Hf and Sb"}, "Ir6": {"isomer_shift_mm_per_s": 0.38, "quadrupole_splitting_mm_per_s": -0.61, "Vzz_1e21_V_per_m2": -3.99, "asymmetry": 0.0, "Vzz_axis": "along a (along its bonds to Hf and Sb)"}, "Ir7": {"isomer_shift_mm_per_s": 0.38, "quadrupole_splitting_mm_per_s": -0.56, "Vzz_1e21_V_per_m2": -3.61, "asymmetry": 0.09, "Vzz_axis": "along c (along its bonds to Hf and Sb)"}, "Ir8": {"isomer_shift_mm_per_s": 0.38, "quadrupole_splitting_mm_per_s": 0.81, "Vzz_1e21_V_per_m2": 4.52, "asymmetry": 1.0}}, "mean_isomer_shift_mm_per_s": 0.39}, "structure": {"cell": {"a": 11.012, "b": 4.493, "c": 11.021, "beta": 109.49}, "sites": [["Hf", "1a", 0, 0, 0], ["Hf", "1a", 0.2467, 0, 0.7486], ["Hf", "1a", 0.4979, 0, 0.4952], ["Hf", "1a", 0.7467, 0, 0.2477], ["Hf", "1b", 0.1219, 0.5, 0.3691], ["Hf", "1b", 0.3712, 0.5, 0.1248], ["Hf", "1b", 0.6245, 0.5, 0.8744], ["Hf", "1b", 0.8738, 0.5, 0.6226], ["Ir", "1a", 0.0027, 0, 0.7524], ["Ir", "1a", 0.2468, 0, 0.4911], ["Ir", "1a", 0.4964, 0, 0.2516], ["Ir", "1a", 0.752, 0, 0.002], ["Ir", "1b", 0.1232, 0.5, 0.1231], ["Ir", "1b", 0.3686, 0.5, 0.8737], ["Ir", "1b", 0.6245, 0.5, 0.6189], ["Ir", "1b", 0.8678, 0.5, 0.3682], ["Bi", "1a", 0.4978, 0, 0.999], ["Bi", "1a", 0.749, 0, 0.7486], ["Bi", "1a", 0.9976, 0, 0.4972], ["Bi", "1b", 0.3729, 0.5, 0.6225], ["Sb", "1a", 0.2474, 0, 0.2468], ["Sb", "1b", 0.1227, 0.5, 0.874], ["Sb", "1b", 0.6223, 0.5, 0.372], ["Sb", "1b", 0.8733, 0.5, 0.1231]], "relaxed_in": "r²SCAN", "starting_structure": "a calculated one from the Open Quantum Materials Database"}, "ground_state": {"method": "r²SCAN", "program": "dft", "energy_above_hull_meV_per_atom": 0, "magnetic_order": "none"}, "notes_on_the_results": {"notes": ["The parameters are for atoms at rest. Velocities are for the γ ray of 73 keV. The splitting has the sign of eQVzz, for the ground level's tabulated quadrupole moment Q of +751 mb (Stone, IAEA, INDC(NDS)-0833, 2021). A site's number counts its element's sites in the structure's order.", "At Ir4 the asymmetry is so near 1 that the quadrupole splitting and Vzz have no sign.", "At Ir8 the asymmetry is so near 1 that the quadrupole splitting and Vzz have no sign.", "By Löwdin's projections in the DFT code, Ir1's d orbitals hold 8.16 electrons, and dxy + dx²−y² − (dxz + dyz)/2 − dz² is 0.00, with z along the axis of Vzz; Ir4's d orbitals hold 8.16 electrons, and dxy + dx²−y² − (dxz + dyz)/2 − dz² is −0.01, with z along the axis of Vzz; Ir8's d orbitals hold 8.16 electrons, and dxy + dx²−y² − (dxz + dyz)/2 − dz² is 0.00, with z along the axis of Vzz. These counts move charge from anions to cations, so they compare only between sites with like neighbours, and to about 0.03 electron. A positive imbalance makes Vzz more positive, but uneven p orbitals, which aren't counted, often outweigh it.", "The isomer shift is against Ir metal, from the density at the nucleus by a straight line that is fitted to the measured shifts of 7 sites. So few sites make the known error itself unsure, and five of them are complex ions, which we calculated in salts of our own choice."]}, "run_times": {"this_property": ["r²SCAN single point with electric field gradients (24 atoms, 84 k-points): 5.7 min on 4 vCPUs (Intel Xeon).", "r²SCAN single point (24 atoms, 84 k-points): 46 s on 16 vCPUs (AMD EPYC).", "Together these used 35 vCPU-minutes."]}}